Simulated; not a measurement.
{"formula": "Mg3P2", "space_group": "Ia-3", "property": "Bader charges", "method": {"name": "r²SCAN, with Bader's analysis of the density", "program": "our DFT code", "known_error": "In our tests on over 100 crystals, our DFT code's and VASP's mean charges of an element differed by 0.01 e in the median, and by about 0.3 e at most, in perchlorates, where our DFT code's match a calculation with all the electrons."}, "notes": ["A Bader charge is not an oxidation state: in a salt it's usually smaller, and in an alloy it also counts how the atoms share the space.", "Our own script averages the atoms' charges, and gives any maximum of the density on a bond between two like atoms of a non-metal or metalloid to those atoms.", "The remaining notes are on the crystal's structure and ground state.", "The gap in r²SCAN is typically 20 to 30% too narrow, by our tests."], "structure": {"cell": {"a": 12.011}, "sites": [["Mg", "48e", 0.1038, 0.1362, 0.6299], ["P", "8a", 0, 0, 0], ["P", "24d", 0.2737, 0, 0.25]], "relaxed_in": "r²SCAN", "starting_structure": "a measured one from the Crystallography Open Database"}, "values": {"mean_charges_e": {"Mg": 1.63, "P": -2.44}, "mean_basin_volumes_Å3": {"Mg": 6.7, "P": 44.1}}, "ground_state": {"method": "r²SCAN", "program": "our DFT code", "energy_above_hull_meV_per_atom": 0, "magnetic_order": "none"}, "run_times": {"this_property": ["Our DFT code, r²SCAN single point with Bader charges (40 atoms, 4×4×4 k-mesh): 14 s on 16 vCPUs (AMD EPYC)."]}}